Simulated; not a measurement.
{"subject": "Segregation of O to the coincidence interface of Mo(110) with N-terminated wurtzite AlN(000-1)", "series": ["Guests at the coincidence interface of Mo(110) with N-terminated wurtzite AlN(000-1), in which the guest changes", "O at the interfaces of Mo (bcc), in which the other material or the faces that meet changes"], "method": "Plane-wave PAW r²SCAN, at a cutoff of 540 eV, with no spin–orbit coupling, zero-point energy or entropy. The periodic cell has 152 sites and one guest for every 0.84 nm² of the interface, 8.2 Å from its images. Its size is fixed, and its second interface, whose atoms are held, is 13.3 Å away across the Mo. The learned potential PET-MAD proposed forms at the interface from 72 starts, and from more in a second search. r²SCAN relaxed 9 of those forms, mostly the likeliest to be lowest. The perfect crystal, in a cell of 128 sites, was searched likewise. The starts had the guest both on sites and in holes, and an atom that it replaces goes to the perfect crystal. A guest beside a vacancy wasn't tried, and a large one may lie lower there. Nor was it tried on the sites of the AlN or inside that, where it may lie lower. Relaxations ran to 0.015 eV/Å, looser than the program's default, on 5 k-points with a Gaussian smearing of 0.25 eV. Each energy is a single point on 30 k-points, at a smearing of 0.15 eV, with a search for lower electronic states, extrapolated to no smearing. In those the program solves a few k-points and interpolates to the rest, which isn't its default, and the search's trials take a coarser mesh. The other cells' meshes are about as dense. The other methods are such single points on r²SCAN's lowest structures, scaled to their own volume of Mo: PBEsol (510 eV, lengths × 0.9932) and RPBE (510 eV, lengths × 1.008). Neighbours are an element's atoms up to 1.25 times as far as its nearest. A segregation energy is a form's energy less that of the guest's lowest form in the perfect crystal, so a negative one means that the interface binds it. Whether the guest would dissolve or precipitate isn't tested.", "known_errors": "In our tests on 6 cases at interfaces, twice the area moved the lowest segregation energy by 0.04 eV on average (8% of the mean size, and at most 0.11 eV), and the change in the work of separation by 0.07 eV on average (8% of the mean size, and at most 0.18 eV). Harder searches on other potentials found a form over 0.05 eV lower, in the bulk or at the interface, in none of 20 random cases, and on the faces in 4 of 20. None of those tests had a compound wire or SiO2. ", "lab_check": "Too few measurements could be compared to pass or fail our segregation energies at interfaces. Against the only one, a loosely measured enthalpy at Al's interface with Al₂O₃, r²SCAN bound the guest too weakly, by 57% of the measured size.", "clean_interface": {"method": "r²SCAN", "surface_cells_of_wire_and_partner": [6, 5], "angle_between_their_shortest_lattice_vectors_deg": 19.5, "wire_strain_percent": 0, "partner_principal_strains_percent": [1.4, -0.6], "wire_thickness_A": 13.3, "partner_thickness_A": 10.4, "wire_atoms_in_a_full_layer": 12, "wire_atoms_added_at_the_interface": 0, "wires_outer_layers": [{"atoms": 12, "spacing_from_the_partners_first_layer_A": 2.01}], "pairs_across_the_interface": {"Mo-Al": {"shortest_A": 2.73, "within_3.3_A": {"pairs_per_nm2": 21.4, "mean_A": 2.97}}, "Mo-N": {"shortest_A": 2.14, "within_2.7_A": {"pairs_per_nm2": 21.4, "mean_A": 2.39}}}, "work_of_separation_J_m2": 4.03, "work_of_parting_one_layer_within_the_wire_J_m2": 5.54, "found_by": "learned potentials' searches over translations and the number of the wire's atoms, with the lowest forms relaxed in r²SCAN. The orientation and termination were chosen, and the interface was kept sharp."}, "doubts": ["Some of these results are doubtful; see the notes after them."], "in_the_perfect_crystal": [{"form": "interstitial", "r²SCAN": {"nearest_site_of_the_clean_cell_A": 1.61, "guest_to_neighbours_A": {"Mo": [1.93, 1.93, 2.07, 2.07]}, "guest_Voronoi_volume_A3": 9.9, "largest_move_of_the_host_A": 0.32, "guest_Bader_charge_e": -1.27}}, {"form": "in place of Mo", "r²SCAN": {"site_without_the_guest": {"neighbours": "14 Mo at a mean 2.91 Å", "Voronoi_volume_A3": 15.6}, "guest_off_that_site_A": 1.3, "guest_to_neighbours_A": {"Mo": [2.03, 2.18, 2.18, 2.19, 2.19]}, "guest_Voronoi_volume_A3": 13.4, "largest_move_of_the_host_A": 0.18, "guest_Bader_charge_e": -1.2, "above_the_lowest_eV": 0.32}}], "at_the_interface": [{"form": "on a site of N, whose atom it has pushed into a hole, 1.0 Å from the plane, towards the AlN", "such_places_per_nm2": 2.37, "note": "The guest or the wire has displaced an atom of the other material, so the interface is no longer sharp.", "r²SCAN": {"site_without_the_guest": {"neighbours": "3 Al at a mean 1.91 Å and 2 Mo at a mean 2.38 Å", "Voronoi_volume_A3": 10.9}, "guest_to_the_pushed_atom_A": 2.75, "guest_off_that_site_A": 0.42, "guest_to_neighbours_A": {"Al": [1.84, 1.85, 1.85]}, "guest_Voronoi_volume_A3": 11.3, "largest_move_of_the_host_but_for_the_pushed_atom_A": 0.66, "guest_Bader_charge_e": -1.75, "segregation_energy_eV": -3.35}}, {"form": "off its site, 1.1 Å from the plane, with one Mo site left empty 1.6 Å away", "such_places_per_nm2": 2.37, "r²SCAN": {"site_without_the_guest": {"neighbours": "2 N at a mean 2.47 Å, 9 Mo at a mean 2.85 Å and 1 Al at a mean 2.73 Å", "Voronoi_volume_A3": 14.8}, "guest_off_that_site_A": 1.55, "guest_to_neighbours_A": {"Mo": [2.05, 2.07, 2.08, 2.12], "N": [2.6, 2.82, 3.21]}, "guest_Voronoi_volume_A3": 13.0, "largest_move_of_the_host_A": 0.24, "guest_Bader_charge_e": -1.17, "segregation_energy_eV": -2.49}}, {"form": "interstitial, 1.1 Å from the plane", "such_places_per_nm2": 2.37, "r²SCAN": {"nearest_site_of_the_clean_cell_A": 1.64, "guest_to_neighbours_A": {"Mo": [2.03, 2.03, 2.1, 2.15, 2.2], "N": [2.59, 2.86, 3.16]}, "guest_Voronoi_volume_A3": 10.2, "largest_move_of_the_host_A": 0.4, "guest_Bader_charge_e": -1.23, "segregation_energy_eV": -2.23}}, {"form": "in place of Mo, 1.8 Å from the plane", "such_places_per_nm2": 2.37, "r²SCAN": {"site_without_the_guest": {"neighbours": "2 N at a mean 2.50 Å, 10 Mo at a mean 2.88 Å and 2 Al at a mean 3.09 Å", "Voronoi_volume_A3": 14.8}, "guest_off_that_site_A": 1.13, "guest_to_neighbours_A": {"Mo": [2.07, 2.08, 2.15, 2.24, 2.43]}, "guest_Voronoi_volume_A3": 13.3, "largest_move_of_the_host_A": 0.21, "guest_Bader_charge_e": -1.19, "segregation_energy_eV": -2.02}}, {"form": "interstitial, 1.1 Å from the plane", "such_places_per_nm2": 2.37, "r²SCAN": {"nearest_site_of_the_clean_cell_A": 1.41, "guest_to_neighbours_A": {"Mo": [2.01, 2.03, 2.12, 2.17, 2.17], "N": [2.58, 2.88, 3.02], "Al": [2.73]}, "guest_Voronoi_volume_A3": 10.0, "largest_move_of_the_host_A": 0.62, "guest_Bader_charge_e": -1.25, "segregation_energy_eV": -1.93}}, {"form": "in place of Mo, 1.1 Å from the plane (the tightest site)", "such_places_per_nm2": 2.37, "r²SCAN": {"site_without_the_guest": {"neighbours": "2 N at a mean 2.46 Å, 10 Mo at a mean 2.87 Å and 1 Al at a mean 2.76 Å", "Voronoi_volume_A3": 14.7}, "guest_off_that_site_A": 1.23, "guest_to_neighbours_A": {"Mo": [2.02, 2.09, 2.14, 2.21], "Al": [2.5], "N": [2.58, 2.86, 2.88]}, "guest_Voronoi_volume_A3": 12.6, "largest_move_of_the_host_A": 0.51, "guest_Bader_charge_e": -1.19, "segregation_energy_eV": -1.91}}, {"form": "interstitial, 0.3 Å from the plane", "such_places_per_nm2": 2.37, "r²SCAN": {"nearest_site_of_the_clean_cell_A": 1.66, "guest_to_neighbours_A": {"Al": [1.87], "Mo": [1.92, 1.99, 2.01], "N": [2.31, 2.42, 2.53]}, "guest_Voronoi_volume_A3": 9.6, "largest_move_of_the_host_A": 0.27, "guest_Bader_charge_e": -1.29, "segregation_energy_eV": -1.7}}], "lowest_form": {"segregation_energy_eV": {"r²SCAN": -2.49, "PBEsol": -2.33, "RPBE": -2.47}, "agreement": "The methods agree on the sign. In r²SCAN, PBEsol and RPBE the interface binds the guest. They span 0.16 eV, or 6% of the largest."}, "structure": {"about": "The lowest form at the interface, relaxed in r²SCAN, in Å, from the guest outwards. The interface is normal to z.", "cell": [[-2.729, 7.718, 0.0], [-10.914, 0.0, 0.0], [-1.044, -0.661, 23.784]], "atoms": "O 0.00 0.00 0.00; Mo 1.20 1.66 0.09; Mo 0.06 0.15 -2.07; Mo 1.73 -1.16 0.02; Mo -1.73 1.24 0.02; N -1.41 0.42 2.14; N 1.39 -1.19 2.15; Al -0.46 -1.18 2.54; N 1.36 1.86 2.23; Al -0.45 1.91 2.71; Mo 0.92 -2.46 -2.09; Mo -2.70 0.15 -2.10; Mo 2.77 0.20 -2.11; Mo -0.83 2.73 -2.09; Al 2.31 0.32 2.70; Mo -1.79 -2.39 -2.04; N -1.33 -2.84 1.94; Mo 0.09 -3.72 0.08; Mo -3.73 -1.07 0.15; Mo 1.90 2.79 -2.09; Mo 3.76 1.47 0.13; Al -3.14 0.35 2.77; N -1.33 3.49 2.03; Al 2.31 -2.70 2.69; Mo -2.58 -3.66 0.11; Mo -0.87 -1.11 -4.30; Mo 4.40 -1.13 0.09; Mo -4.33 1.49 0.14; Mo 2.73 -3.67 0.13; N 4.13 0.31 2.07; Mo 0.94 1.46 -4.34; N -0.41 -1.21 4.52; N -4.00 -1.21 2.23; Mo 1.84 -1.10 -4.33; Mo 3.66 -2.38 -2.12; Mo -1.78 1.45 -4.31; Al 2.30 3.40 2.70; Mo -3.57 2.74 -2.06; Al -3.12 -2.78 2.70; N -0.40 1.90 4.61; N -4.11 1.84 2.23; N 2.34 0.33 4.61; Al -1.31 0.33 5.17; Al -3.15 3.39 2.71; N 4.18 -2.75 1.96; Al 1.39 -1.21 5.16; N -3.13 0.33 4.66; Mo 0.04 -3.69 -4.32; Al 1.41 1.88 5.17; N 4.10 3.41 1.99; Mo -3.61 -1.10 -4.33; N 2.36 -2.75 4.58; Mo 3.68 1.48 -4.31; Mo 5.48 0.18 -2.09; Al 5.11 -1.21 2.73; Al -1.30 -2.74 5.19; N -3.11 -2.78 4.58; N 2.34 3.44 4.59; Mo -2.69 -3.67 -4.29; Mo 2.75 -3.68 -4.31; Al -1.31 3.43 5.20; Mo 4.58 -1.10 -4.31; Mo -4.51 1.46 -4.31; N -3.11 3.43 4.59; Mo 0.02 0.17 -6.54; Mo 5.54 -3.58 0.08; Al 4.14 0.33 5.21; Al -4.03 -1.22 5.20; Al -5.89 1.86 2.72; Al -4.05 1.88 5.19; N 5.06 -1.21 4.60; Mo 0.92 -2.40 -6.55; Mo -2.71 0.17 -6.54; Mo 2.75 0.17 -6.54; Mo 6.40 -2.39 -2.04; Mo -0.90 2.75 -6.55; Mo -6.30 2.75 -2.08; Mo -1.80 -2.40 -6.55; N -1.29 0.34 7.08; Al 4.14 -2.75 5.21; N 1.41 -1.22 7.07; Mo 1.84 2.75 -6.54; N 1.43 1.88 7.07; N -5.88 1.88 4.60; N -1.31 -2.75 7.09; Al -0.39 -1.20 7.69; Mo 3.66 -2.40 -6.56; Mo 5.49 -3.67 -4.32; Al -0.37 1.88 7.68; Mo -3.62 2.75 -6.54; N -1.30 3.43 7.09; Al 2.34 0.33 7.66; N 4.16 0.34 7.09; N -4.04 -1.23 7.09; Al -3.11 0.33 7.66; N -4.04 1.89 7.08; Mo 4.56 2.76 -6.55; Al 2.34 -2.76 7.70; Mo 5.48 0.18 -6.55; N 4.14 -2.75 7.10; Al 2.35 3.42 7.69; Al -3.11 -2.76 7.71; Mo -0.90 -1.12 -8.78; Mo 0.91 1.46 -8.77; Al -3.10 3.43 7.68; Mo 1.84 -1.12 -8.79; Mo -1.80 1.47 -8.76; Al -6.77 3.42 5.21; Al 5.07 -1.21 7.70; Mo 6.39 -2.40 -6.54; Mo -3.62 -1.12 -8.79; Mo 3.65 1.48 -8.76; Mo 0.00 4.05 -8.78; N -0.38 -1.20 9.59; N -0.34 1.89 9.58; Al -5.83 1.88 7.69; N 2.36 0.31 9.54; Mo 4.55 -1.12 -8.78; Mo -4.55 1.46 -8.76; N -3.10 0.31 9.54; Mo 2.72 4.04 -8.80; Mo -2.74 4.04 -8.80; N 2.37 -2.77 9.62; Al -1.31 0.37 10.20; N -6.76 3.42 7.09; Al 1.42 -1.23 10.22; N 2.39 3.42 9.57; N -3.09 -2.77 9.62; Al 1.49 1.86 10.21; N -3.07 3.42 9.57; Al -1.27 -2.76 10.23; Al -1.27 3.40 10.26; N 5.08 -1.20 9.59; Mo 0.03 0.16 -10.95; Al 4.15 0.37 10.20; Al -4.03 -1.23 10.22; Mo -5.45 4.05 -8.78; Al -3.96 1.86 10.21; Mo 0.89 -2.43 -10.95; Mo -2.69 0.24 -10.93; Mo 2.76 0.24 -10.93; Mo -0.95 2.69 -10.97; N -5.80 1.89 9.58; Al 4.19 -2.76 10.23; Mo 1.76 2.75 -10.93; Mo -1.83 -2.36 -11.06; Mo -3.70 2.75 -10.93; Mo 3.62 -2.36 -11.06; Mo 4.50 2.69 -10.97; Mo 5.48 0.16 -10.95; Al -6.73 3.40 10.26; Mo 6.35 -2.43 -10.95"}, "notes_on_the_results": {"doubts": ["A form at the interface that relaxed about 0.9 eV lower isn't counted, since in it the materials mixed."]}, "run_times": ["relaxations with the learned potential PET-MAD, which propose the guest's sites, 2 runs (128 to 152 atoms): 157 to 473 s each on 16 vCPUs (AMD EPYC).", "r²SCAN relaxation, 19 runs (128 to 153 atoms): 162 to 763 s each on 8 vCPUs (AMD EPYC, Intel Xeon).", "r²SCAN single point, with a search for lower electronic states, in the DFT code, 3 runs (128 to 129 atoms): 34 to 40 s each on one H200.", "PBEsol stresses of the perfect crystal, for its lattice, in the DFT code (1 atoms): 5 s on 16 vCPUs (AMD EPYC).", "PBEsol single point, with a search for lower electronic states, in the DFT code, 3 runs (128 to 152 atoms): 23 to 36 s each on one H200.", "RPBE stresses of the perfect crystal, for its lattice, in the DFT code (1 atoms): 4 s on 16 vCPUs (AMD EPYC).", "RPBE single point, with a search for lower electronic states, in the DFT code, 3 runs (128 to 152 atoms): 19 to 30 s each on one H200.", "r²SCAN single point, with a search for lower electronic states, in the DFT code, 7 runs (152 to 153 atoms): 502 to 1,102 s each on 16 vCPUs (AMD EPYC, Intel Xeon).", "r²SCAN single point, with a search for lower electronic states, in the DFT code (152 atoms): 45 s on one H100.", "PBEsol single point, with a search for lower electronic states, in the DFT code (152 atoms): 25 s on one H100.", "RPBE single point, with a search for lower electronic states, in the DFT code (152 atoms): 33 s on one H100."]}